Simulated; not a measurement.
{"formula": "KNaCeCl6", "space_group": "P-31c", "property": "band gap", "method": {"name": "HSE06, without phonons or spin–orbit coupling, but for the values that name the coupling", "program": "dft", "known_error": "In our three tests on gaps that end in an empty f level, HSE06 without spin–orbit coupling lay 0 to 1.1 eV above the measured optical gap."}, "notes": ["HSE06's band edges were sought on its k-mesh, at points where the ground state's bands lie at or near their edges, and where its own levels pointed to a narrower gap. So a place that symmetry doesn't fix is usually taken from those bands, and is only rough.", "Coordinates of k are in the reciprocal axes of the conventional cell."], "structure": {"cell": {"a": 7.043, "c": 12.836}, "sites": [["K", "2b", 0, 0, 0], ["Na", "2c", "1/3", "2/3", 0.25], ["Ce", "2d", "2/3", "1/3", 0.25], ["Cl", "12i", 0.0154, 0.3735, 0.6328]], "relaxed_in": "r²SCAN+rVV10", "starting_structure": "a calculated one from the Alexandria database"}, "values": {"band_gap_eV": 3.31, "gap_type": "direct", "valence_top_at": "near k = (0.67, −0.33, 0.42)", "conduction_bottom_at": "near k = (0.67, −0.33, 0.42)", "least_direct_gap_eV": 3.31, "band_gap_with_spin_orbit_eV": 3.22}, "ground_state": {"method": "r²SCAN+rVV10", "program": "dft", "energy_above_hull_meV_per_atom": 11, "band_gap_eV": 1.94, "magnetic_order": "none"}, "notes_on_the_results": {"notes": ["The conduction bands are as low at L, to within 0.01 eV.", "The gap with spin–orbit coupling is HSE06's, less the 0.09 eV that the coupling takes from the gap in r²SCAN on this structure."]}, "run_times": {"this_property": ["HSE06 single point with band energies (18 atoms, 32 k-points, bands at 1 k-point): 1.9 min on 16 vCPUs (Intel Xeon).", "r²SCAN single point, 2 runs (18 atoms): 9 s (32 k-points) and 11 s (75 k-points) on 4 vCPUs (AMD EPYC).", "r²SCAN single point with band energies (18 atoms, 32 k-points, bands at 25 k-points): 14 s on 16 vCPUs (Intel Xeon).", "r²SCAN single point with band energies (18 atoms, 32 k-points, bands at 10 k-points): 14 s on 4 vCPUs (AMD EPYC).", "r²SCAN+SOC single point with band energies (18 atoms, 32 k-points, with a search for the band edges over many further k-points): 17 s on 16 vCPUs (Intel Xeon).", "Together these used 41 vCPU-minutes.", "Of these, the runs added for a study of the band edges with spin–orbit coupling (methods run: r²SCAN, r²SCAN+SOC) used 11 vCPU-minutes.", "A calculation may also rest on runs that weren't added for it."]}}